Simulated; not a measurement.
{"formula": "CaLu2O4", "space_group": "Pnma", "property": "point defect", "of": {"defect": "Ca vacancy"}, "method": {"name": "r²SCAN supercell at one k-point, searched from several starting structures in PBEsol, corrected for its size, and set against HSE06's band edges", "program": "VASP 6.6.1, with our DFT code for the band edges and the permittivity, and pydefect 0.10.1 for the correction", "known_error": "This sort of defect wasn't checked systematically, but donors' levels deeper than 0.1 eV were 0.4 eV from measured ones on average, and anion vacancies' 0.6 eV; formation energies were 0.5 eV off for Schottky and Frenkel pairs, nearly all in halides, and a like calculation of neutral oxygen vacancies was 0.8 eV off."}, "notes": ["Charges from +2 to −2 were calculated, in a supercell of 84 atoms whose images lie 9.7 Å apart. There, at one mean-value k-point, away from Γ, VASP relaxed 40 defect structures with PBEsol, and then, with r²SCAN, the best at each charge that the defect held. A relaxation stops, often at its first step in the second functional, once it is predicted to gain under 4 meV more in the first or 8 meV in the second, and that gain is counted. One that runs out of steps may have up to 50 meV left. The size correction (after Kumagai and Oba) uses a static permittivity of 18 to 48 by axis.", "At a charge of 0 or above, the vacancy's holes can bond the anions around it in many ways. So further starting structures brought those anions together, or moved one towards the empty site. The most promising new structures, if any, were also relaxed in r²SCAN, and count where it finds them clearly lower. A still lower one isn't ruled out.", "Only the nearest neighbours are listed, so longer bonds may be left out.", "The remaining notes are on the crystal's structure and ground state.", "The gap in r²SCAN is typically 20 to 30% too narrow, by our tests."], "caution": "Some of these results are doubtful; see the notes after them.", "structure": {"cell": {"a": 9.692, "b": 3.285, "c": 11.549}, "sites": [["Ca", "4c", 0.2454, 0.25, 0.1489], ["Lu", "4c", 0.0769, 0.25, 0.8895], ["Lu", "4c", 0.0786, 0.25, 0.3876], ["O", "4c", 0.0781, 0.25, 0.5801], ["O", "4c", 0.2866, 0.25, 0.8185], ["O", "4c", 0.3685, 0.25, 0.5214], ["O", "4c", 0.491, 0.25, 0.2858]], "relaxed_in": "r²SCAN", "starting_structure": "a measured one from the Crystallography Open Database"}, "values": {"stable_charges": null, "transition_levels": null, "formation_energy_with_fermi_level_at_valence_band_top_eV": null, "formation_energy_with_fermi_level_in_mid_gap_eV": null}, "ground_state": {"method": "r²SCAN", "program": "our DFT code", "energy_above_hull_meV_per_atom": 32, "magnetic_order": "none"}, "notes_on_the_results": {"notes": ["The band edges are HSE06's, by our DFT code, 5.3 eV apart. Aligned by the mean electrostatic potential, HSE06's valence-band top lies 0.94 eV below r²SCAN's, and its conduction-band bottom 0.35 eV above r²SCAN's, whose gap is 4.05 eV with the supercell's settings. Unless it is said below, a deep level stays put while those edges move, so its depth changes by that edge's shift.", "The defect's levels aren't settled, since r²SCAN puts Lu's 4f levels so high that they make much of the valence-band top, and would take a hole that belongs elsewhere.", "What follows is what came out all the same, and none of it is settled. As the Fermi level rises through the gap, the defect's charge goes from +2 to 0, then −1, then −2. (+2/0) isn't settled: at a charge of +1, its electron might trap itself in so polar a crystal, and no distortion that would trap it was calculated. Whatever that state's energy, the charges +2 and 0 cross 0.24 eV above the valence-band top and 5.11 eV below the conduction-band bottom. The charge of 0 may not be stable at all, since the state at a charge of +1 may lie lower. (0/−1) isn't settled: it comes out 0.38 eV above the valence-band top and 4.96 eV below the conduction-band bottom, but would move towards the trapped hole's level by as much as that one is too deep. The crossing (0/−2) doesn't depend on that, and lies 0.57 eV above the valence-band top. (−1/−2) lies 0.77 eV above the valence-band top and 4.58 eV below the conduction-band bottom: its hole traps itself on and around one Lu (one with 6 O neighbours). That comes from the closed shell's own orbital, counted from the band edge, which avoids the self-interaction that spreads such a carrier. This level moves with that edge, so HSE06's shift is no part of its depth.", "At a charge of −2, its 8 nearest O (at first 2.47 to 2.86 Å away) move by 0.1 to 0.3 Å outwards. At a charge of 0, its 8 nearest O (at first 2.47 to 2.86 Å away) move by up to 0.4 Å outwards and 0.3 Å inwards, and two O have formed a bond of 1.55 Å. At a charge of +2, one O atom nearby moves 1.0 Å, and then has 1 O at 1.54 Å, while 3 other O atoms move 0.5 to 0.9 Å, and 4 atoms have between them formed 2 O–O bonds of 1.55 Å. At a charge of −1 the defect has the trapped hole. 40% of its orbital is on one Lu, with 36% in all on two O nearby. The Lu's 6 bonds to O, of 2.14 to 2.30 Å, shorten by between 0.02 and 0.08 Å.", "Formation energy, not settled: −0.49 eV with the Fermi level in mid-gap (3.23 eV at the valence-band top and −5.84 eV at the conduction-band bottom), under the conditions of growth that favour the defect most, with a chemical potential, counted from the element at 0 K, of −5.34 eV for Ca, in equilibrium with O₂ gas at 1000 K and 1 bar and solid CaO from the Materials Project. Under the conditions that favour it least, it costs 5.33 eV more. Where the energy is below zero, the defect would form until it had moved the Fermi level. These energies put the crystal 32 meV per atom above its competing phases of other formulas, so it is taken as level with them, which narrows the chemical potentials' range or fixes them.", "At a charge of −1 the defect can capture an electron from the conduction-band bottom, which frees 4.58 eV. Its luminescence isn't settled, since its levels aren't, so these numbers are only for information. The atoms then move, by 1.7 amu^½ Å in mass-weighted distance, and give 0.72 eV to phonons, so the emission peaks at 3.86 eV. Of that relaxation, 0.34 eV is the correction for the cell's size, mostly for the ions' polarisation beyond it. The motion and its forces are only those within the cell. By the forces that set off that motion, the phonons' mean energy is 66 meV, and so the Huang–Rhys factor is 11. That makes the band 0.51 eV wide at half its height in the cold, and 0.55 eV at 300 K. The two states' parabolas cross 5.2 eV up, which is the classical barrier to capture without light. Any error in HSE06's gap passes into these energies.", "These further numbers aren't settled. With a calculated band mass of 0.8 free-electron masses, a hydrogen-like model would bind the electron at a charge of +1 by roughly 0.065 eV."]}, "run_times": {"this_property": ["Our DFT code, r²SCAN single point (28 atoms, 24 k-points): 21 s on 4 vCPUs (Intel Xeon 6975P-C).", "Our DFT code, HSE06 single point (28 atoms, 12 k-points): 70 s on 16 vCPUs (Intel Xeon).", "Our DFT code, r²SCAN single point with band energies (28 atoms, 81 k-points, bands at 4 k-points): 30 s on 4 vCPUs (Intel Xeon 6975P-C).", "Our DFT code, r²SCAN DFPT Γ-point phonons, permittivity and Born charges with their ground state (28 atoms, 24 k-points, further k-points of its own for the field's response): 1.8 min on 16 vCPUs (AMD EPYC).", "pydefect, finite-size charge corrections, 33 runs: 2 to 6 s each on 4 vCPUs, summing to 94 s.", "Its runs, timed or not, include those on the perfect crystal, and any on an element, but not those behind its hull of competing phases."]}}